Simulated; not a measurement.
{"formula": "LaOs4Sb12", "space_group": "Im-3", "property": "relaxed structure and ground state", "method": {"name": "AM05", "program": "VASP 6.6.1", "in_general": "The crystal is relaxed with density functional theory in VASP, a plane-wave PAW code, using AM05, a GGA functional, with spin. DFT starts from a learned potential's guess (PET-MAD or PET-OMat) where that lies near the starting structure, and from the starting structure too where the guess goes far. A few collinear magnetic orders are tried wherever a moment survives, and the relaxation keeps the starting symmetry unless such an order lowers it. All this is at 0 K, for perfectly ordered crystals, without zero-point energy, spin–orbit coupling, a Hubbard U or long-range dispersion forces. VASP gives the energies, forces and stresses, and our own optimiser moves the atoms and the cell, with the stress corrected for the finite cutoff."}, "values": {"volume_Å3_per_atom": 23.64, "density_g_per_cm3": 9.76, "formation_energy_eV_per_atom": -0.195, "band_gap_eV": 0.0, "magnetic_order": "none"}, "structure": {"cell": {"a": 9.297}, "sites": [["La", "2a", 0, 0, 0], ["Os", "8c", 0.25, 0.25, 0.25], ["Sb", "24g", 0, 0.1575, 0.3401]], "relaxed_in": "AM05", "starting_structure": "a calculated one from the Materials Project", "before_relaxation": {"space_group": "Im-3", "cell": {"a": 9.366}, "sites": [["La", "2a", 0, 0, 0], ["Os", "8c", 0.25, 0.25, 0.25], ["Sb", "24g", 0, 0.1574, 0.3404]]}}, "notes_on_the_results": {"notes": ["Relaxed LaOs₄Sb₁₂: space group Im-3, 17 atoms in the primitive cell, 23.64 Å³ per atom, 9.76 g/cm³", "Neighbours: La has 12 Sb at 3.48 Å [distorted icosahedron]. Os has 6 Sb at 2.62 Å [octahedron, angles 84 to 96°]. Sb has 2 Os at 2.62 Å (125° apart), 2 Sb at 2.93 and 2.97 Å and 1 La at 3.48 Å.", "Formation energy: −0.195 eV per atom, from double hcp La (space group P6_3/mmc), hcp Os (space group P6_3/mmc) and rhombohedral Sb (space group R-3m).", "Magnetism: no moments survive from a start with parallel spins.", "Band gap (AM05): none, so it is a metal. Its Fermi level lies about 0.5 eV below a gap of about 0.6 eV, with 1 hole between them for every 17 atoms. The density of states at the Fermi level, averaged over about 0.1 eV, is 0.59 per eV per atom."]}, "run_times": {"this_calculation": ["VASP, AM05 single point, 2 runs (17 atoms): 1.9 min (5×5×5 k-mesh) and 2.6 min (3×3×3 k-mesh, spin-polarised, light settings) on 32 vCPUs (AMD EPYC).", "The learned potential PET-OMat, finite-difference Hessian to precondition DFT's relaxation (17 atoms): 10 s on 4 vCPUs (AMD EPYC).", "VASP, AM05 relaxation (17 atoms, 4×4×4 k-mesh, 3 steps): 3.5 min on 32 vCPUs (AMD EPYC).", "VASP, AM05 single point with band energies (17 atoms, 5×5×5 k-mesh, bands at 23 k-points): 6.5 min on 32 vCPUs (AMD EPYC).", "Together these used 7.7 vCPU-hours."]}}